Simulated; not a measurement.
{"formula": "Ag3Sc3ZrTe8", "space_group": "R-3m", "property": "band gap", "method": {"name": "HSE06, without phonons or spin–orbit coupling, but for the values that name the coupling", "program": "dft", "known_error": "In our tests on nine compounds of Cu with an early transition metal, HSE06 was usually too wide, by 0.3 eV on average, and in two such oxides of Ag it was within 0.25."}, "notes": ["The change that spin–orbit coupling makes to the gap is from HSE06 made self-consistent with it.", "Coordinates of k are in the reciprocal axes of the conventional cell."], "values": {"band_gap_eV": 0.62, "gap_type": "indirect", "valence_top_at": "zone-boundary point k = (0, 0, 1.5)", "conduction_bottom_at": "Γ", "least_direct_gap_eV": 0.91, "least_direct_gap_at": "zone-boundary point k = (0, 0, 1.5)", "band_gap_with_spin_orbit_eV": 0.31, "least_direct_gap_with_spin_orbit_eV": 0.59}, "structure": {"cell": {"a": 8.294, "c": 21.056}, "sites": [["Ag", "9d", 0.5, 0, 0.5], ["Sc", "9e", 0.5, 0, 0], ["Zr", "3a", 0, 0, 0], ["Te", "6c", 0, 0, 0.2524], ["Te", "18h", 0.1662, 0.8338, 0.5863]], "relaxed_in": "r²SCAN+rVV10", "starting_structure": "a calculated one from the Alexandria database"}, "ground_state": {"method": "r²SCAN+rVV10", "program": "dft", "energy_above_hull_meV_per_atom": 64, "band_gap_eV": 0.23, "band_gap_with_spin_orbit_eV": 0.0, "magnetic_order": "none"}, "notes_on_the_results": {"notes": ["The remaining notes are on the crystal's structure and ground state.", "Spin–orbit coupling takes the ground state's density of states at the Fermi level from 0.00 to 0.02 per eV per atom."]}, "run_times": {"this_property": ["HSE06 single point with band energies, 10 runs (15 atoms): from 23 s (25 k-points, bands at 4 k-points) to 2.6 min (50 k-points, bands at 3 k-points) on 16 vCPUs, summing to 9.3 min.", "HSE06 single point, 3 runs (15 atoms): from 17 s (25 k-points) to 41 s (16 k-points) on 16 vCPUs, summing to 79 s.", "HSE06+SOC single point with band energies, 2 runs (15 atoms, 25 k-points): 2.8 min (bands at 1 k-point) and 8.3 min (bands at 3 k-points) on 16 vCPUs.", "Together these used 5.8 vCPU-hours."]}}